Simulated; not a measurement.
{"formula": "C20H14BN", "space_group": "P2_1", "property": "spin–orbit splittings at the band edges", "method": {"name": "r²SCAN with spin–orbit coupling", "program": "dft", "known_error": "In our tests on 11 semiconductors with no atom heavier than tellurium, r²SCAN's split-off energies were typically 5% under the measured ones (in Carrier and Wei, arXiv:cond-mat/0403409), while its gaps are usually too narrow, and its spin splittings have had only one test against measurement (Sakano et al., arXiv:1205.3005)."}, "notes": ["The bands, and so the gap, were made self-consistent with spin–orbit coupling, with no atom moved.", "Coordinates of k are in the reciprocal axes of the conventional cell.", "The remaining notes are on the crystal's structure and ground state.", "In a crystal of molecules, the gap in r²SCAN+rVV10 was typically 35 to 45% narrower than by G₀W₀ in our tests."], "structure": {"cell": {"a": 8.046, "b": 6.235, "c": 13.313, "beta": 94.58}, "sites": [["C", "2a", 0.031, 0.0035, 0.2651], ["C", "2a", 0.0402, 0.1247, 0.6377], ["C", "2a", 0.0653, 0.772, 0.4112], ["C", "2a", 0.0766, 0.3548, 0.7858], ["C", "2a", 0.1005, 0.9626, 0.3618], ["C", "2a", 0.1146, 0.5759, 0.9349], ["C", "2a", 0.1125, 0.1609, 0.7357], ["C", "2a", 0.1657, 0.6122, 0.0324], ["C", "2a", 0.2201, 0.0016, 0.7831], ["C", "2a", 0.2564, 0.4589, 0.0953], ["C", "2a", 0.2887, 0.0245, 0.8788], ["C", "2a", 0.2998, 0.5, 0.1964], ["C", "2a", 0.3025, 0.261, 0.0502], ["C", "2a", 0.3915, 0.3499, 0.2566], ["C", "2a", 0.3915, 0.1117, 0.1103], ["C", "2a", 0.414, 0.5499, 0.628], ["C", "2a", 0.4387, 0.1508, 0.2129], ["C", "2a", 0.4436, 0.3917, 0.3588], ["C", "2a", 0.4602, 0.7467, 0.5852], ["C", "2a", 0.4652, 0.5026, 0.7263], ["H", "2a", 0.0479, 0.7, 0.8923], ["H", "2a", 0.0649, 0.1519, 0.23], ["H", "2a", 0.0685, -0.0253, 0.6015], ["H", "2a", 0.1208, 0.7382, 0.4864], ["H", "2a", 0.1377, 0.7672, 0.0635], ["H", "2a", 0.1848, 0.0801, 0.3982], ["H", "2a", 0.2429, 0.8602, 0.7383], ["H", "2a", 0.2645, 0.651, 0.2296], ["H", "2a", 0.3368, 0.4368, 0.5832], ["H", "2a", 0.3685, 0.8974, 0.9104], ["H", "2a", 0.408, 0.5431, 0.391], ["H", "2a", 0.4287, 0.9603, 0.0782], ["H", "2a", 0.419, 0.7848, 0.5077], ["H", "2a", 0.4312, 0.3513, 0.7595], ["B", "2a", 0.2479, 0.2219, 0.9381], ["N", "2a", 0.1467, 0.3867, 0.8847]], "relaxed_in": "r²SCAN+rVV10", "starting_structure": "a measured one from the Crystallography Open Database"}, "values": {"r²SCAN_gap_without_the_coupling_eV": 2.27, "r²SCAN_gap_with_the_coupling_eV": 2.27, "valence_top_at": "zone-boundary point k = (0.5, 0, −0.5)", "conduction_bottom_at": "zone-boundary point k = (0, 0, 0.5)", "valence_spin_splitting_meV": 0, "valence_spin_splitting_coefficient_α_eV_Å": "under 0.05", "conduction_spin_splitting_meV": 0, "conduction_spin_splitting_coefficient_α_eV_Å": "under 0.05"}, "ground_state": {"method": "r²SCAN+rVV10", "program": "dft", "energy_above_hull_meV_per_atom": 192, "magnetic_order": "none"}, "notes_on_the_results": {"notes": ["Without the coupling, neither edge is a threefold level that lies clear of the other bands, so no split-off energy is given.", "Spins at the valence edge: the band's two branches lie within 1 meV of each other. Near the zone-boundary point k = (0.5, 0, −0.5) they have no splitting that is linear in k, or one with a coefficient under 0.05 eV Å.", "Spins at the conduction edge: the band's two branches lie within 1 meV of each other. Near the zone-boundary point k = (0, 0, 0.5) they have no splitting that is linear in k, or one with a coefficient under 0.05 eV Å.", "The remaining notes are on the crystal's structure and ground state.", "Its volume ends 5% smaller than in the measured structure from which it began. The calculation leaves out thermal and zero-point expansion."]}, "run_times": {"this_property": ["r²SCAN single point, 2 runs (72 atoms): 20 s (18 k-points) and 20 s (60 k-points) on 16 vCPUs.", "r²SCAN single point with band energies, 3 runs (72 atoms, 18 k-points): from 17 s (bands at 11 k-points) to 27 s (bands at 33 k-points) on 16 vCPUs (AMD EPYC), summing to 68 s.", "r²SCAN+SOC single point with band energies (72 atoms, 18 k-points, with a search for the band edges over many further k-points): 2.3 min on 16 vCPUs (AMD EPYC).", "Together these used 66 vCPU-minutes."]}}